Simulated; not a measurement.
{"formula": "Ba2InOsO6", "space_group": "Fm-3m", "property": "phonon spectrum", "method": {"name": "harmonic phonons by finite displacements in r²SCAN", "program": "The DFT code for the forces and phonopy 4.13 for the interpolation, with our own scripts for the force constants and sums", "known_error": "In our tests of r²SCAN on magnetic insulators, mostly with a U, the highest optical frequency at Γ, without any longitudinal shift, was typically 1% from the measured one and at worst 35% (17 crystals), and the entropy, which lacks the spins' part, up to 22% too low (4)."}, "notes": ["The force constants are from frozen waves at 4 distinct wavevectors, on a superlattice that is at least 11 Å across.", "Its magnetic state has less symmetry than its space group, as has any distortion that comes with it, which can split modes, and where it makes two kinds of one named point, the softer is listed.", "The LO–TO splitting is from Born charges and ε∞ found by perturbation theory with PBEsol+U, on the crystal as relaxed in PBEsol+U, with a U of 2.5 eV on Os, so the longitudinal modes and the highest frequency are less sure than the rest.", "The sums over the modes are given whether or not the crystal survives to each temperature, and leave out anharmonicity, thermal expansion and the spins' part.", "An instability between the calculated wavevectors could be missed, as could a weak one to a uniform strain.", "The Debye temperature is that of a Debye spectrum with the same mean frequency, and can lie far from the usual one, which rests on the sound waves.", "The dispersion's lines are in the reciprocal axes of the conventional cell, and run from Γ up to the wave that doubles the primitive cell. A point with * is interpolated, which is least sure for the lowest branches, and can make a real mode imaginary. At ζ = 0 the longitudinal modes have their shift for that direction. The moments make some equivalent directions unlike. Each line is only one of those, and its indices don't say which.", "The values leave out spin–orbit coupling.", "The remaining notes are on the crystal's structure and ground state.", "The magnetic orders were compared without spin–orbit coupling, which is strong on Os, and can change which is lowest.", "r²SCAN can choose the wrong magnetic order, or give one to a crystal that really has none."], "caution": "The crystal's structure or ground state is in some doubt; see the notes after the results.", "structure": {"cell": {"a": 8.237}, "sites": [["Ba", "8c", 0.25, 0.25, 0.25], ["In", "4a", 0, 0, 0], ["Os", "4b", 0.5, 0.5, 0.5], ["O", "24e", 0.2608, 0, 0]], "relaxed_in": "r²SCAN", "starting_structure": "a calculated one from the Materials Cloud three-dimensional crystals database, as copied in the data set Massive Atomic Diversity"}, "values": {"has_imaginary_modes": false, "highest_frequency_cm-1": 792, "optical_frequencies_at_gamma_cm-1": [68, 78, 78, 113, 114, 114, 120, 120, 120, 210, 210, 210, 246, 246, 248, 291, 291, 293, 336, 336, 338, 577, 578, 578, 579, 580, 792], "frequencies_at_zone_boundary_cm-1": {"X": [88, 90, 90, 100, 100, 107, 107, 107, 133, 142, 200, 207, 207, 210, 210, 258, 258, 277, 295, 295, 317, 317, 384, 386, 572, 572, 579, 581, 711, 759], "L": [90, 90, 92, 92, 99, 104, 138, 139, 142, 157, 158, 170, 198, 199, 199, 225, 273, 278, 305, 308, 316, 316, 378, 379, 486, 487, 630, 632, 749, 765]}, "dispersion_cm-1": {"(ζ, 0, 0)": {"ζ = 0": [0, 0, 0, 68, 78, 78, 113, 114, 114, 119, 120, 133, 210, 210, 240, 246, 246, 248, 291, 293, 336, 336, 338, 360, 577, 578, 579, 580, 697, 792], "ζ = 1/2*": [61, 62, 97, 102, 106, 107, 107, 114, 114, 145, 148, 161, 194, 215, 216, 253, 255, 261, 291, 294, 330, 332, 360, 373, 555, 575, 575, 581, 718, 784], "ζ = 1": [89, 90, 90, 100, 100, 107, 109, 113, 134, 142, 200, 207, 209, 210, 210, 260, 262, 276, 292, 296, 318, 319, 384, 386, 573, 573, 579, 584, 716, 762]}, "(ζ, ζ, 0)": {"ζ = 0": [0, 0, 0, 68, 78, 78, 113, 114, 114, 119, 120, 133, 210, 210, 240, 246, 246, 248, 291, 293, 336, 336, 338, 360, 577, 578, 579, 580, 697, 792], "ζ = 1/2*": [78, 80, 95, 102, 108, 114, 116, 138, 145, 154, 157, 159, 193, 198, 219, 240, 262, 285, 297, 298, 322, 323, 371, 380, 486, 565, 574, 631, 737, 771], "ζ = 1": [88, 90, 90, 100, 100, 107, 107, 107, 133, 142, 200, 207, 207, 210, 210, 258, 258, 277, 295, 295, 317, 317, 384, 386, 572, 572, 579, 581, 711, 759]}, "(ζ, ζ, ζ)": {"ζ = 0": [0, 0, 0, 68, 78, 78, 113, 114, 114, 120, 120, 133, 210, 210, 240, 246, 246, 248, 291, 292, 336, 336, 338, 360, 577, 578, 578, 580, 698, 792], "ζ = 1/4*": [55, 55, 95, 106, 107, 107, 109, 120, 122, 128, 130, 131, 206, 206, 227, 238, 261, 262, 292, 294, 331, 332, 356, 372, 519, 520, 617, 619, 716, 786], "ζ = 1/2": [90, 90, 92, 92, 99, 104, 138, 139, 142, 157, 158, 170, 198, 199, 199, 225, 273, 278, 305, 308, 316, 316, 378, 379, 486, 487, 630, 632, 749, 765]}}, "density_of_states": {"bin_width_cm-1": 40, "percent_of_modes": [0, 3, 20, 12, 7, 8, 9, 11, 4, 6, 0, 0, 3, 3, 4, 4, 0, 1, 4, 2]}, "mean_frequency_cm-1": 286, "mean_frequency_by_element_cm-1": {"Ba": 106, "In": 187, "Os": 197, "O": 378}, "debye_temperature_of_the_mean_frequency_K": 549, "widest_gap_cm-1": 100, "branch_groups": [{"branches": 24, "range_cm-1": [0, 386], "kinetic_energy_percent": {"O": 51, "Ba": 25, "In": 12, "Os": 12}}, {"branches": 4, "range_cm-1": [486, 633], "kinetic_energy_percent": {"O": 97}}, {"branches": 2, "range_cm-1": [697, 792], "kinetic_energy_percent": {"O": 98}}], "zero_point_energy_meV_per_atom": 53.2, "vibrational_free_energy_meV_per_atom": {"50 K": 53, "100 K": 51, "200 K": 38, "298 K": 16, "600 K": -89, "1000 K": -285}, "vibrational_entropy_J_per_K_mol_atoms": {"50 K": 2.0, "100 K": 7.3, "200 K": 17.3, "298 K": 25.0, "600 K": 40.6, "1000 K": 53.0}, "isochoric_heat_capacity_J_per_K_mol_atoms": {"50 K": 4.6, "100 K": 11.0, "200 K": 17.7, "298 K": 20.7, "600 K": 23.6, "1000 K": 24.4}, "isochoric_specific_heat_at_298_K_J_per_g_K": 0.306, "mean_on_site_force_constant_N_per_m": {"Ba": 102, "In": 268, "Os": 596, "O": 170}, "rms_displacement_along_one_axis_at_298_K_Å": {"Ba": 0.076, "In": 0.055, "Os": 0.049, "O": 0.094}, "rms_displacement_along_one_axis_at_0_K_Å": {"Ba": 0.035, "In": 0.03, "Os": 0.024, "O": 0.061}}, "ground_state": {"method": "r²SCAN", "program": "dft", "energy_above_hull_meV_per_atom": 0, "magnetic_order": "antiferromagnetic"}, "notes_on_the_results": {"notes": ["The optical frequencies at Γ are without the shift of the longitudinal modes, which takes none above the highest.", "The zone's boundary is listed only where a wave doubles the cell. The softest mode there has 100% of its kinetic energy on Ba, and moves the atoms mostly along the wavevector. Ba moves furthest.", "The forces are those of its calculated antiferromagnetic order at 0 K.", "The remaining notes are on the crystal's structure and ground state.", "Without a U, the gap in r²SCAN of a compound with moments on an open d shell can be several times too narrow."]}, "run_times": {"this_property": ["r²SCAN single point (20 atoms, 108 k-points, spin-polarised): 31 s on 4 vCPUs (AMD EPYC).", "r²SCAN single point, 29 runs (spin-polarised): from 17 s (20 atoms, 108 k-points) to 83 s (40 atoms, 54 k-points) on 16 vCPUs (AMD EPYC), summing to 19 min.", "PBEsol+U single point, 2 runs (20 atoms, spin-polarised): 11 s (36 k-points) and 18 s (150 k-points) on 4 vCPUs (AMD EPYC).", "PBEsol+U relaxation (20 atoms, 36 k-points, spin-polarised, 5 steps): 20 s on 4 vCPUs (AMD EPYC).", "PBEsol+U single point with band energies, 2 runs (20 atoms, 150 k-points, spin-polarised): 13 s (bands at 38 k-points) and 23 s (bands at 66 k-points) on 16 vCPUs (AMD EPYC).", "PBEsol+U single point with band energies (20 atoms, 150 k-points, bands at 12 k-points, spin-polarised): 29 s on 4 vCPUs (AMD EPYC).", "PBEsol+U DFPT permittivity and Born charges with their ground state (20 atoms, 96 k-points, 384-point k-mesh for the field's response in a reduced basis, spin-polarised): 3.3 min on 16 vCPUs (AMD EPYC).", "phonopy, phonon spectrum and thermal properties from given force constants (10 atoms): 3 s on 4 vCPUs (AMD EPYC).", "phonopy, phonon density of states from given force constants (10 atoms): 2 s on 4 vCPUs (AMD EPYC).", "phonopy, phonon dispersion from given force constants (10 atoms): 1 s on 4 vCPUs (AMD EPYC).", "Together these used 6.1 vCPU-hours."]}}